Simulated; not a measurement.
{"material": "amorphous SiO₂/largely crystalline HfO₂ with an oxide layer of 75% Ag and 25% C", "family": "dipole layers between amorphous silica and largely crystalline hafnia", "design": {"dopant": "C", "codopant": "Ag", "share": 75}, "added_cations_1e14_per_cm2": {"Ag": 5.44, "C": 1.81}, "method": "Learned potentials made this structure. NEP89 quenched the two films, and PET-MAD relaxed them, and then, with every mass set to 25 u, melted the middle of the stack at 5000 K, held it at 3200 K for 4.5 ps, cooled it to 1400 K in 9 ps and then to 100 K, and relaxed it. r²SCAN at 500 eV (PAW, Γ point, dipole correction) then relaxed it for up to 12 steps, towards 0.12 eV/Å. Atoms tagged 0 stayed where the potentials put them, and those tagged 2 moved as one body. The undoped stacks' and crystalline oxides' values were calculated beforehand in the DFT code, with the same PAW files. A threshold shift is the vacuum step of a blank, which is the same stack with a layer of HfO₂, less this stack's. In trials with C alone, no chain of bonds joined the silica to the hafnia in 12 of 16 cells. The shift of such a cell is that of two separate faces with the oxide between them, and not of a bonded gate stack. About half of the carbon was free CO₂.", "check_against_measurements": "This method missed its check: for six elements, differences between mean shifts were 0.32 V off, where 0.25 was allowed and predicting no change gives 0.44. That supports a large change's direction, and not its size. The other quantities are unchecked. No measured shift was compared for Ag. No measured shift was compared for C.", "limits": "There is no silicon channel, gate metal or fixed charge, and the layer was put at the interface by hand. The potentials have no explicit long-range electrostatics. PET-MAD's energies favour large dipoles more than r²SCAN's do, so it probably exaggerates differences between layers. The slab's free faces can set its gap. The melt's height is fixed by an assumed volume for each oxide, which the added thickness mostly repeats.", "note": "This is one small glass. Its step scatters from glass to glass by 0.6 to 1.2 V, depending on the layer, so only the mean of many is a prediction. A state's shares are as the DFT code divides it among the atoms, and another division would give other shares.", "zero_of_the_shifts": "The blank only adds HfO₂ to HfO₂, which should shift nothing, yet its vacuum step lies 0.26 ± 0.05 V from that of the stack with no layer, for an unknown cause. So the zero of these shifts is unsure by about that much, and those from the blank were mostly more negative than the measured ones.", "threshold_shift_of_all_cells_V": {"mean": -0.906, "standard_error": 0.093, "cells": 125, "mean_from_the_stack_with_no_layer": -0.631}, "r2SCAN": {"vacuum_step_hafnia_less_silica_eV": -2.033, "slab_gap_eV": 2.563, "highest_filled_state_shares": {"Si": 0.03, "O": 0.63, "Hf": 0.0, "Ag": 0.34, "C": 0.0}, "lowest_empty_state_shares": {"Si": 0.0, "O": 0.38, "Hf": 0.09, "Ag": 0.52, "C": 0.01}, "threshold_shift_V": -0.059, "largest_force_left_eV_per_angstrom": 0.086, "dopants": {"Ag": {"effective_coordination_number": 3.09, "oxygen_bond_angstrom": 2.301, "share_of_its_oxygens_on_Si": 0.33, "share_of_its_oxygens_on_Hf": 0.56}, "C": {"effective_coordination_number": 2.86, "oxygen_bond_angstrom": 1.276, "share_of_its_oxygens_on_Si": 0.17, "share_of_its_oxygens_on_Hf": 0.5}}, "Si_O_Si_bridges": 46, "oxygens_on_one_Si": 5, "O_O_bonds": 0}, "structure_from_the_learned_potentials": {"cell_angstrom": [10.5, 10.5, 29.0], "elements": "Si O Si Si Si O O O O Si O O Si O O O O O Si O O Si O O Si Si O Si O Si O O O O Si O O Si O Si O O O Si Si O Si Si Si O Si O O O Si O O O O O O O O Si O O O O O Si O O O Hf Hf Hf Hf Hf Hf O Hf O Hf O O O O O Hf Hf O O O O Hf O O O Hf O O O O O Hf O O O O Hf Hf Hf Hf O O O O O O O O Hf O Hf O O O Hf O O O O Hf O O O O Hf O Hf O O Hf O O Ag O Ag Ag Ag C O O C O Ag O Ag O", "tags": "111101100011101111100011001001100010010001111001001111000110010000110111121221211111212122211222211112121211212212112211112112211122112222221222111111111111111", "positions_angstrom": [[8.663, 9.097, 13.344], [8.76, 10.382, 12.352], [6.232, 7.582, 11.87], [2.791, 8.011, 9.248], [8.864, 7.868, 6.401], [10.171, 2.066, 11.878], [2.468, 7.924, 10.871], [5.533, 2.681, 6.738], [7.373, 4.471, 6.098], [2.384, 2.802, 8.954], [2.358, 9.051, 13.199], [9.336, 4.047, 10.409], [4.93, 4.856, 11.79], [10.433, 10.126, 8.629], [3.455, 10.379, 11.311], [8.798, 1.124, 9.884], [9.174, 8.136, 10.34], [3.205, 1.658, 9.698], [8.011, 7.499, 9.507], [9.747, 3.645, 5.449], [7.304, 3.575, 8.542], [9.928, 2.061, 5.829], [5.982, 5.992, 12.398], [10.194, 8.536, 13.466], [4.35, 5.27, 8.858], [6.373, 3.944, 7.248], [3.591, 9.388, 9.105], [0.784, 9.171, 7.617], [3.167, 4.187, 8.739], [2.06, 5.203, 13.134], [0.915, 4.406, 12.223], [6.188, 0.344, 5.719], [8.029, 0.079, 7.565], [1.421, 7.861, 8.302], [0.156, 3.47, 11.125], [2.064, 2.247, 7.49], [4.922, 0.519, 8.072], [5.876, 1.834, 11.873], [10.311, 8.581, 6.48], [8.949, 4.845, 6.231], [3.718, 6.763, 8.937], [1.391, 6.667, 13.409], [7.474, 8.063, 12.836], [8.511, 4.542, 9.091], [4.234, 0.372, 9.614], [1.906, 10.106, 6.933], [2.13, 1.106, 6.357], [8.766, 1.237, 11.488], [5.07, 1.144, 6.572], [5.334, 5.141, 7.589], [3.329, 8.895, 11.909], [4.8, 8.28, 12.225], [5.527, 0.956, 10.564], [7.844, 5.885, 9.602], [7.746, 10.481, 5.959], [3.649, 1.097, 5.773], [9.071, 6.394, 5.726], [5.148, 5.008, 10.214], [5.18, 3.289, 12.096], [9.815, 1.931, 7.458], [0.899, 1.515, 5.358], [5.553, 0.927, 13.251], [9.45, 4.824, 7.788], [9.256, 0.728, 8.397], [8.181, 7.773, 7.886], [7.981, 8.925, 5.519], [3.417, 5.256, 12.238], [7.477, 2.104, 11.894], [8.751, 1.072, 5.242], [1.21, 8.198, 13.983], [6.566, 7.87, 10.312], [1.121, 3.084, 9.909], [8.758, 4.15, 18.7], [7.008, 9.061, 23.329], [5.04, 7.145, 17.952], [8.758, 6.477, 22.23], [5.256, 1.225, 22.228], [0.123, 7.746, 19.566], [5.256, 6.474, 22.231], [8.75, 5.835, 15.998], [7.222, 9.928, 19.655], [0.933, 0.774, 17.761], [0.021, 0.174, 19.514], [8.765, 1.092, 20.07], [1.755, 10.356, 23.699], [4.891, 6.234, 19.922], [0.011, 5.068, 21.751], [3.433, 0.262, 18.078], [0.007, 9.064, 23.33], [1.756, 6.475, 22.235], [0.003, 10.318, 21.746], [7.578, 8.021, 17.799], [1.607, 1.38, 20.15], [3.505, 10.313, 21.744], [0.007, 3.812, 23.332], [7.008, 2.338, 21.94], [1.754, 2.662, 23.755], [1.605, 6.248, 20.157], [1.981, 4.589, 16.508], [7.285, 0.224, 17.821], [5.571, 8.691, 19.303], [8.758, 7.913, 23.757], [1.505, 3.949, 18.723], [5.256, 10.354, 23.7], [8.28, 6.174, 17.962], [0.008, 7.594, 21.94], [1.498, 8.516, 15.532], [5.339, 0.599, 20.137], [8.755, 10.354, 23.704], [1.837, 9.41, 17.303], [8.758, 1.226, 22.229], [3.507, 9.061, 23.328], [6.923, 9.413, 16.323], [1.756, 7.915, 23.758], [6.382, 5.52, 17.705], [3.441, 5.638, 17.595], [7.009, 10.311, 21.744], [3.506, 7.588, 21.942], [3.3, 8.243, 18.134], [5.763, 2.534, 14.783], [8.65, 3.908, 14.886], [3.86, 9.71, 19.713], [0.006, 2.346, 21.937], [2.578, 2.056, 18.437], [9.085, 9.073, 19.952], [7.008, 7.588, 21.941], [8.754, 5.104, 23.701], [3.324, 5.053, 19.583], [0.045, 8.903, 17.932], [1.63, 9.227, 19.802], [5.257, 2.662, 23.754], [3.503, 5.061, 21.748], [10.387, 4.744, 19.619], [9.0, 6.394, 20.087], [7.004, 5.062, 21.746], [3.506, 2.339, 21.941], [5.255, 5.103, 23.704], [3.505, 3.81, 23.331], [8.758, 2.662, 23.757], [1.754, 1.227, 22.226], [4.026, 3.238, 19.278], [5.257, 7.913, 23.755], [7.007, 3.81, 23.329], [1.756, 5.105, 23.711], [5.774, 0.378, 15.384], [7.904, 2.29, 18.066], [5.52, 7.994, 16.166], [6.669, 6.309, 14.809], [6.069, 3.831, 16.432], [0.232, 7.003, 11.165], [5.711, 1.321, 14.531], [10.458, 6.195, 18.178], [8.221, 9.445, 14.86], [9.3, 4.668, 15.583], [0.017, 4.452, 15.991], [1.528, 0.802, 11.663], [2.444, 4.667, 14.584], [6.27, 3.828, 19.794], [2.668, 2.834, 16.617]]}, "structure_after_r2SCAN": {"cell_angstrom": [10.5, 10.5, 29.0], "elements": "Si O Si Si Si O O O O Si O O Si O O O O O Si O O Si O O Si Si O Si O Si O O O O Si O O Si O Si O O O Si Si O Si Si Si O Si O O O Si O O O O O O O O Si O O O O O Si O O O Hf Hf Hf Hf Hf Hf O Hf O Hf O O O O O Hf Hf O O O O Hf O O O Hf O O O O O Hf O O O O Hf Hf Hf Hf O O O O O O O O Hf O Hf O O O Hf O O O O Hf O O O O Hf O Hf O O Hf O O Ag O Ag Ag Ag C O O C O Ag O Ag O", "tags": "111101100011101111100011001001100010010001111001001111000110010000110111121221211111212122211222211112121211212212112211112112211122112222221222111111111111111", "positions_angstrom": [[8.57, 8.988, 13.245], [8.678, 10.34, 12.355], [6.139, 7.501, 11.804], [2.804, 8.021, 9.213], [8.864, 7.868, 6.401], [10.151, 1.987, 11.851], [2.448, 7.931, 10.816], [5.533, 2.681, 6.738], [7.373, 4.471, 6.098], [2.384, 2.802, 8.954], [2.258, 9.047, 13.116], [9.298, 3.986, 10.387], [4.896, 4.738, 11.762], [10.433, 10.126, 8.629], [3.48, 10.366, 11.293], [8.776, 1.102, 9.877], [9.026, 8.231, 10.354], [3.217, 1.671, 9.71], [7.934, 7.507, 9.489], [9.747, 3.645, 5.449], [7.304, 3.575, 8.542], [9.928, 2.061, 5.829], [5.91, 5.911, 12.345], [10.096, 8.417, 13.278], [4.35, 5.27, 8.858], [6.373, 3.944, 7.248], [3.592, 9.396, 9.076], [0.784, 9.171, 7.617], [3.167, 4.187, 8.739], [1.974, 5.117, 13.026], [0.864, 4.274, 12.174], [6.188, 0.344, 5.719], [8.029, 0.079, 7.565], [1.421, 7.861, 8.302], [0.107, 3.378, 11.074], [2.064, 2.247, 7.49], [4.922, 0.519, 8.072], [5.89, 1.758, 11.837], [10.311, 8.581, 6.48], [8.949, 4.845, 6.231], [3.718, 6.763, 8.937], [1.366, 6.619, 13.033], [7.387, 7.985, 12.719], [8.505, 4.538, 9.084], [4.236, 0.376, 9.598], [1.906, 10.106, 6.933], [2.13, 1.106, 6.357], [8.737, 1.18, 11.482], [5.07, 1.144, 6.572], [5.334, 5.141, 7.589], [3.295, 8.883, 11.869], [4.721, 8.193, 12.209], [5.554, 0.937, 10.496], [7.875, 5.889, 9.623], [7.746, 10.481, 5.959], [3.649, 1.097, 5.773], [9.071, 6.394, 5.726], [5.138, 4.913, 10.197], [5.186, 3.196, 12.137], [9.815, 1.931, 7.458], [0.899, 1.515, 5.358], [5.58, 0.695, 13.088], [9.45, 4.824, 7.788], [9.256, 0.728, 8.397], [8.181, 7.773, 7.886], [7.981, 8.925, 5.519], [3.383, 5.076, 12.227], [7.471, 2.078, 11.877], [8.751, 1.072, 5.242], [1.108, 8.063, 13.73], [6.444, 7.794, 10.238], [1.083, 3.036, 9.86], [8.373, 3.614, 18.387], [6.619, 8.506, 23.034], [4.622, 6.643, 17.706], [8.369, 5.922, 21.935], [4.867, 0.671, 21.933], [-0.222, 7.216, 19.221], [4.867, 5.92, 21.936], [8.394, 5.386, 15.698], [6.876, 9.357, 19.368], [0.506, 0.31, 17.48], [-0.362, -0.335, 19.236], [8.374, 0.555, 19.783], [1.366, 9.801, 23.404], [4.515, 5.698, 19.658], [-0.378, 4.514, 21.456], [3.053, -0.17, 17.788], [-0.382, 8.509, 23.035], [1.367, 5.921, 21.94], [-0.385, 9.763, 21.451], [7.338, 7.546, 17.574], [1.23, 0.864, 19.856], [3.116, 9.758, 21.449], [-0.382, 3.257, 23.037], [6.619, 1.784, 21.645], [1.366, 2.107, 23.46], [1.218, 5.725, 19.871], [1.437, 4.266, 16.333], [6.901, -0.284, 17.559], [5.201, 8.17, 19.048], [8.369, 7.358, 23.462], [1.108, 3.442, 18.509], [4.867, 9.799, 23.406], [7.912, 5.661, 17.653], [-0.381, 7.039, 21.645], [1.335, 8.126, 15.303], [4.972, 0.099, 19.846], [8.366, 9.8, 23.41], [1.495, 8.979, 17.066], [8.369, 0.671, 21.934], [3.118, 8.507, 23.033], [6.677, 8.908, 16.068], [1.368, 7.361, 23.463], [6.014, 5.049, 17.454], [3.022, 5.2, 17.389], [6.62, 9.757, 21.449], [3.117, 7.033, 21.648], [2.95, 7.803, 17.859], [5.069, 1.97, 14.832], [8.129, 3.534, 14.496], [3.507, 9.254, 19.413], [-0.382, 1.791, 21.642], [2.127, 1.597, 18.084], [8.751, 8.547, 19.661], [6.619, 7.034, 21.646], [8.365, 4.549, 23.406], [2.942, 4.521, 19.324], [-0.295, 8.356, 17.603], [1.251, 8.728, 19.486], [4.868, 2.107, 23.459], [3.114, 4.506, 21.453], [9.969, 4.201, 19.356], [8.659, 5.86, 19.756], [6.616, 4.508, 21.451], [3.117, 1.784, 21.646], [4.866, 4.548, 23.409], [3.117, 3.255, 23.036], [8.37, 2.108, 23.462], [1.365, 0.673, 21.931], [3.633, 2.718, 18.927], [4.868, 7.358, 23.46], [6.618, 3.255, 23.034], [1.368, 4.55, 23.416], [5.466, -0.217, 15.085], [7.542, 1.77, 17.703], [5.259, 7.479, 15.96], [6.262, 5.747, 14.672], [5.466, 3.317, 16.373], [0.21, 7.124, 10.896], [5.376, 0.853, 14.394], [10.147, 5.598, 17.837], [8.133, 9.21, 14.788], [8.861, 4.214, 15.198], [-0.423, 3.917, 15.539], [1.568, 0.821, 11.73], [2.15, 4.695, 14.55], [5.873, 3.187, 19.479], [2.13, 2.497, 16.312]]}, "run_times": ["melt and quench of 2 cells with the learned potential PET-MAD, 64 runs (159 atoms): 2,135 to 7,452 s each on 4 vCPUs (AMD EPYC, Intel Xeon).", "r²SCAN relaxation, 126 runs (159 atoms): 114 to 886 s each on 16 vCPUs (AMD EPYC, Intel Xeon).", "HSE06 single point, 4 runs (159 atoms): 567 to 666 s each on 16 vCPUs (AMD EPYC, Intel Xeon)."]}